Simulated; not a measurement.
{"what": "the O 1s, Al 2p and Zr 3d XPS lines at a defect", "defect": "interstitial H", "place": "0.6 Å into the amorphous Al₂O₃ from interface 1, amorphous ZrO₂ under amorphous Al₂O₃", "stack": "amorphous ZrO₂ on amorphous Al₂O₃", "series": ["XPS lines: interstitial H in a stack of amorphous ZrO₂ on amorphous Al₂O₃, by its depth at interface 1, amorphous ZrO₂ under amorphous Al₂O₃"], "model": "The clean cell has 250 atoms and is 11.0 × 11.0 Å in the plane. It repeats 12 Å of amorphous ZrO₂ and 11 Å of amorphous Al₂O₃, with no vacuum. The periodic stack has 12 Å of amorphous ZrO₂ and 11 Å of amorphous Al₂O₃, with two abrupt interfaces and no hydrogen. Both glasses were melted and quenched together, with walls to keep their cations from mixing, on the learned potential NEP89, and then annealed on the learned potential PET-MAD, while a restraint kept the layers from polarising along the normal. This one was chosen from 8 that r²SCAN relaxed, by their energies, gaps, built-in fields and odd coordinations. It was made with Hf, of which Zr then replaced all. r²SCAN aged it by keeping whichever of 294 local disturbances lowered it, and relaxed its atoms and its period at a fixed area. The glass rearranged a little on that replacement, with atoms moving by up to 1.3 Å. It is one model of many possible local structures.", "method": "XPS binding energies by ΔSCF in VASP 6.6.1, with plane waves to 420 eV and PAW potentials, in the screened hybrid HSE06, the meta-GGA r²SCAN and the GGA PBEsol, each self-consistent. A binding energy is the total energy with one core electron taken from one atom, less the ground state's, with the atoms held. The valence electrons relax about the hole. The hole is spherical and has no spin, and the other core electrons are frozen, so there are no multiplets, spin–orbit splittings, satellites or widths. The structures were relaxed beforehand in our DFT code's HSE06. The runs have the one k-point (¼, ¼, ¼). The electron leaves the cell, and the hole's periodic images are removed by this study's own solution of Komsa and Pasquarello's model, with the layers' calculated optical permittivities. That leaves a lone hole at its nearest interface, with the thick layer on each side going on for ever, and with any layer of under 8.5 Å between them as it is. No layer has free carriers. The defect has the lowest form that a search found near its site, from starts that were built by rule or proposed by learned potentials. It's named as it was built, and its bonds show what it became. Only a few of the added and near atoms have a hole. Most near ones were picked for a bond to an added atom or for the largest change of their potential in our DFT code, so they aren't typical. Each charge has the spin that a search for lower electronic states found in our DFT code, and keeps it with the hole. Of the charges that stayed at the defect, those given are up to three that HSE06 has lowest as the Fermi level crosses the gap of amorphous ZrO₂, with the one at its top, and the neutral one of a bare O vacancy. None under −4 was tried, and those over +4 only for some impurities and added protons. The defect's own images are removed by that model too, with static permittivities, and its cell is lined up with the clean stack at the far atoms. The PAW files are Al_GW, H, O and Zr_sv. VASP's warning from BRMIX comes once, as a charged cell's run starts from neutral atoms' densities, and is harmless there. Where mixing didn't settle, a run went on by direct minimisation, and any error from FEXCP is that first try's.", "known_errors": "Against measurements, this study's HSE06 values (r²SCAN's at metals) were off on average by 0.32 eV (28.4%) in 55 shifts of atoms at interfaces or defects (with the right sign in 50 of the 51 of 0.3 eV or more), 0.33 eV (12.1%) in 16 shifts between layers (with the right sign in 16 of the 16 of 0.3 eV or more) and 0.42 eV (42% of a typical shift of 1 eV) in 38 lines counted from another element's or from a metal's Fermi level. Our marks are 25% with nine right signs in ten for each of the first two groups, and 0.5 eV for the third. By those, the first misses. Without GeO₂'s values, whose miss led us to change Ge's PAW file, the first group was 0.29 eV (26.6%) off, and the first misses. 49 more measured values have no calculated one. A measured peak's assignment to a bonding is itself often inferred, and some were measured on another shell, as Ga's and Ge's 3d. Of the shifts in the first two groups, O's 12 were 0.50 eV (32.1%) off. As a test of the frozen core, HSE06's shifts between gas molecules were set against all-electron ΔSCF in PySCF: O 1s was, on average over 15 shifts, 0.02 eV (1%) off; Al 2p was, on average over 2 shifts, 0.15 eV (12%) off; Zr 3d was, in one shift, 0.09 eV (4%) too large. In r²SCAN, a cell of twice the area moved six shifts in three clean stacks by up to 0.04 eV (4% of a shift of 1 eV), and a 4 × 4 mesh of k-points by up to 0.01. A shift between two layers includes this model's interface dipole. Its error can only be judged from the band offsets, which have the functional's own error too. Over this study's defects the size checks average 0.02, 0.03 and 0.07 eV at charges 0, ±1 and ±2 (about 9, 3 and 6% of the initial-state changes), though far-reaching forms have none. At ±3 and ±4, where few have one, the correction for the defect's images averages 0.4 eV (25%). No higher charge has one, so those are the least sure. ", "conventions": "A shift is positive where the binding energy is higher, and counts from a layer's mean line in the clean stack: O 1s and Zr 3d from that of the amorphous ZrO₂ and Al 2p from that of the amorphous Al₂O₃. A mean line is that of the layer's regular inner atoms, with their mean initial state and the mean screening of up to three of them. A shift's initial-state part is that of the core's Kohn–Sham level in the ground state, and its final-state part is the rest, which comes from how the hole is screened. Each binding energy is calculated as a difference from the same line in a gas, and put on an absolute scale by the measured O 1s at 539.9 eV in H₂O (as given in Huang, J. Chem. Theory Comput., 20, 7990, 2024) and Al 2p at 79.33 eV in Al(C₅H₇O₂)₃ (as given in Schaaf, Lawrence Berkeley Laboratory preprint LBL-4176, 1975, on an old scale that is probably about 0.2 eV low). A shift uses no measured value. The valence edge of amorphous ZrO₂ is its bulk's, at the layer's middle in the clean stack, in each functional's own bands, and a crystal's includes spin–orbit coupling. Its distance from this cell's last filled level is our DFT code's, with r²SCAN's for PBEsol. A measurement from the Fermi level is higher by that level's height over the edge. An IAO charge is an atom's charge in our DFT code's intrinsic atomic orbitals, in HSE06, without the hole. Atoms keep their numbers in the clean stack. A depth counts from the plane that divides two layers, which an interface's own atoms can lie on either side of. Interface 1 is amorphous ZrO₂ under amorphous Al₂O₃. Interface 2 is amorphous ZrO₂ over amorphous Al₂O₃. Added atoms follow the last. A change is an atom's binding energy with the defect, less its own in the clean stack. Places in Å count from the defect's centre, with z across the layers. A size check is what a cell of twice the area, relaxed again, would add to a line's initial-state part, going by the potential at that atom in our DFT code's HSE06. The values don't include it.", "mean_lines_of_the_clean_stack": [{"line": "Zr 3d", "layer": "amorphous ZrO₂", "inner_atoms": 21, "of_which_a_hole_counts_in_the_mean": 3, "shift_eV": "the zero", "Zr 3d binding energy from the valence edge of amorphous ZrO₂, less that of gaseous ZrF₄ from the vacuum, eV": {"HSE06": -11.94, "r²SCAN": -11.14, "PBEsol": -10.84}, "standard_deviation_of_their_initial_state_shifts_in_PBEsol_eV": 0.17, "slope_of_the_layer's_initial_state_shifts_along_z_in_PBEsol_eV_per_nm": -0.05, "part of the line that is screening by the other layers, in the continuum model, eV": 0.04}, {"line": "O 1s", "layer": "amorphous ZrO₂", "inner_atoms": 39, "of_which_a_hole_counts_in_the_mean": 3, "shift_eV": "the zero", "O 1s binding energy from the valence edge of amorphous ZrO₂, eV": {"HSE06": 527.23, "r²SCAN": 527.95, "PBEsol": 528.38}, "standard_deviation_of_their_initial_state_shifts_in_PBEsol_eV": 0.19, "slope_of_the_layer's_initial_state_shifts_along_z_in_PBEsol_eV_per_nm": -0.05, "part of the line that is screening by the other layers, in the continuum model, eV": 0.04}, {"line": "Al 2p", "layer": "amorphous Al₂O₃", "inner_atoms": 23, "of_which_a_hole_counts_in_the_mean": 3, "shift_eV": "the zero", "Al 2p binding energy from the valence edge of amorphous ZrO₂, eV": {"HSE06": 71.8, "r²SCAN": 72.52, "PBEsol": 72.81}, "standard_deviation_of_their_initial_state_shifts_in_PBEsol_eV": 0.24, "slope_of_the_layer's_initial_state_shifts_along_z_in_PBEsol_eV_per_nm": -0.32, "part of the line that is screening by the other layers, in the continuum model, eV": -0.06}, {"line": "O 1s", "layer": "amorphous Al₂O₃", "inner_atoms": 39, "of_which_a_hole_counts_in_the_mean": 3, "shift_eV": {"HSE06": 0.86, "r²SCAN": 0.94, "PBEsol": 0.85}, "O 1s binding energy from the valence edge of amorphous ZrO₂, eV": {"HSE06": 528.09, "r²SCAN": 528.88, "PBEsol": 529.23}, "standard_deviation_of_their_initial_state_shifts_in_PBEsol_eV": 0.44, "slope_of_the_layer's_initial_state_shifts_along_z_in_PBEsol_eV_per_nm": -0.32, "part of the line that is screening by the other layers, in the continuum model, eV": -0.08}], "the_same_atoms_in_the_clean_stack": [{"atom": "O116", "place": "2.6 Å into the amorphous Al₂O₃ from interface 1", "bonds_angstrom": {"Al140": 1.733, "Al152": 1.824, "Al123": 1.972}, "bond_angles_degrees": [92, 113, 155], "iao_charge": -0.91, "O 1s shift, eV": {"HSE06": 0.38, "r²SCAN": 0.45, "PBEsol": 0.4}, "parts_of_PBEsol's_shift_eV": {"initial_state": -0.74, "final_state": 1.14}}, {"atom": "Al156", "place": "0.3 Å into the amorphous Al₂O₃ from interface 1", "bonds_angstrom": {"O74": 1.764, "O208": 1.797, "O44": 1.807, "O245": 1.828, "O110": 1.888}, "iao_charge": 1.18, "Al 2p shift, eV": {"HSE06": -0.74, "r²SCAN": -0.73, "PBEsol": -0.74}, "parts_of_PBEsol's_shift_eV": {"initial_state": -0.36, "final_state": -0.38}}, {"atom": "Zr15", "place": "1.6 Å into the amorphous ZrO₂ from interface 1", "bonds_angstrom": {"O179": 2.032, "O44": 2.073, "O50": 2.083, "O221": 2.122, "O103": 2.124, "O226": 2.32, "O66": 2.712}, "iao_charge": 1.63, "Zr 3d shift, eV": {"HSE06": 0.16, "r²SCAN": 0.15, "PBEsol": 0.12}, "parts_of_PBEsol's_shift_eV": {"initial_state": 0.08, "final_state": 0.04}}], "with_the_defect": [{"charge": "+1", "net_spin_moment_mu_B": 0, "Fermi levels at which our DFT code's HSE06 has it lowest of the charges that stayed at the defect, in eV over the valence edge of amorphous ZrO₂ where that layer comes nearest, in a gap of 5.06 eV": [0.0, 3.79], "place": "1.6 Å into the amorphous Al₂O₃ from interface 1", "new_bonds_angstrom": {"O115–Al126": 2.27, "O116–H251": 0.98}, "broken_bonds_angstrom": {"O116–Al123": 2.57}, "atoms_with_a_hole": [{"atom": "O116", "which": "bonded to the added H", "place": "2.6 Å into the amorphous Al₂O₃ from interface 1", "bonds_angstrom": {"H251": 0.981, "Al140": 1.775, "Al152": 1.916}, "bond_angles_degrees": [113, 113, 117], "iao_charge": -0.77, "O 1s shift, eV": {"HSE06": 2.79, "r²SCAN": 2.81, "PBEsol": 2.6}, "parts_of_PBEsol's_shift_eV": {"initial_state": 1.08, "final_state": 1.52}, "change_eV": {"HSE06": 2.4, "r²SCAN": 2.36, "PBEsol": 2.19}, "parts_of_PBEsol's_change_eV": {"initial_state": 1.82, "final_state": 0.37}}, {"atom": "Al156", "which": "4.4 Å from the defect's centre", "place": "0.3 Å into the amorphous Al₂O₃ from interface 1", "bonds_angstrom": {"O74": 1.756, "O208": 1.792, "O44": 1.807, "O245": 1.858, "O110": 1.903}, "iao_charge": 1.18, "Al 2p shift, eV": {"HSE06": -0.48, "r²SCAN": -0.49, "PBEsol": -0.51}, "parts_of_PBEsol's_shift_eV": {"initial_state": -0.12, "final_state": -0.39}, "change_eV": {"HSE06": 0.26, "r²SCAN": 0.25, "PBEsol": 0.23}, "parts_of_PBEsol's_change_eV": {"initial_state": 0.24, "final_state": -0.01}}, {"atom": "Zr15", "which": "3.9 Å from the defect's centre", "place": "1.6 Å into the amorphous ZrO₂ from interface 1", "bonds_angstrom": {"O179": 2.012, "O50": 2.063, "O44": 2.066, "O103": 2.11, "O221": 2.267, "O226": 2.282, "O66": 2.718}, "iao_charge": 1.64, "Zr 3d shift, eV": {"HSE06": 0.47, "r²SCAN": 0.45, "PBEsol": 0.4}, "parts_of_PBEsol's_shift_eV": {"initial_state": 0.37, "final_state": 0.03}, "change_eV": {"HSE06": 0.31, "r²SCAN": 0.3, "PBEsol": 0.28}, "parts_of_PBEsol's_change_eV": {"initial_state": 0.29, "final_state": -0.01}}], "near_atoms_angstrom": {"H251": [0.0, 0.0, 0.0], "O116": [0.16, 0.14, 0.96], "O221": [-1.1, 0.36, -1.36], "Al123": [-1.99, 1.16, 0.0], "Al140": [1.21, -1.11, 1.66], "Al152": [0.52, 1.96, 1.42], "O247": [1.77, 0.95, -1.48], "O228": [2.28, -1.03, 0.3], "O100": [-0.9, 2.54, 0.43], "Al131": [2.21, -0.77, -1.47], "O188": [-2.35, 0.26, 1.51], "Zr2": [0.08, 1.74, -2.58], "O191": [2.39, 1.73, 1.16], "O82": [1.24, -1.54, -2.65], "Al159": [-2.83, -1.48, 1.12], "O208": [-2.16, -2.65, -0.18], "O119": [-0.08, 1.66, 3.06], "Zr15": [-2.2, -0.25, -3.25], "Al156": [-3.48, -2.36, -1.36]}, "PBEsol's initial-state changes of the near atoms' lines, with no hole, eV": {"O116 1s": 1.82, "O221 1s": 0.37, "Al123 2p": 0.17, "Al140 2p": 0.62, "Al152 2p": 0.64, "O247 1s": 0.29, "O228 1s": 0.33, "O100 1s": 0.46, "Al131 2p": 0.21, "O188 1s": 0.38, "Zr2 3d": 0.22, "O191 1s": 0.21, "O82 1s": 0.16, "Al159 2p": 0.31, "O208 1s": 0.27, "O119 1s": 0.48}}, {"charge": "−1", "net_spin_moment_mu_B": 0, "Fermi levels at which our DFT code's HSE06 has it lowest of the charges that stayed at the defect, in eV over the valence edge of amorphous ZrO₂ where that layer comes nearest, in a gap of 5.06 eV": [3.81, 5.06], "place": "0.3 Å into the amorphous ZrO₂ from interface 1", "new_bonds_angstrom": {"Zr15–H251": 1.89, "Al156–H251": 1.71}, "atoms_with_a_hole": [{"atom": "O116", "which": "4.0 Å from the defect's centre", "place": "2.6 Å into the amorphous Al₂O₃ from interface 1", "bonds_angstrom": {"Al140": 1.729, "Al152": 1.818, "Al123": 1.997}, "bond_angles_degrees": [91, 114, 155], "iao_charge": -0.91, "O 1s shift, eV": {"HSE06": 0.16, "r²SCAN": 0.23, "PBEsol": 0.21}, "parts_of_PBEsol's_shift_eV": {"initial_state": -0.93, "final_state": 1.14}, "change_eV": {"HSE06": -0.22, "r²SCAN": -0.21, "PBEsol": -0.2}, "parts_of_PBEsol's_change_eV": {"initial_state": -0.19, "final_state": -0.01}, "size_check_eV": -0.01}, {"atom": "Al156", "which": "bonded to the added H", "place": "0.1 Å into the amorphous Al₂O₃ from interface 1", "bonds_angstrom": {"H251": 1.705, "O74": 1.823, "O208": 1.845, "O245": 1.855, "O44": 1.896, "O110": 1.917}, "iao_charge": 1.06, "Al 2p shift, eV": {"HSE06": -1.38, "r²SCAN": -1.35, "PBEsol": -1.33}, "parts_of_PBEsol's_shift_eV": {"initial_state": -0.82, "final_state": -0.51}, "change_eV": {"HSE06": -0.64, "r²SCAN": -0.61, "PBEsol": -0.59}, "parts_of_PBEsol's_change_eV": {"initial_state": -0.46, "final_state": -0.13}, "size_check_eV": -0.04}, {"atom": "Zr15", "which": "bonded to the added H", "place": "1.6 Å into the amorphous ZrO₂ from interface 1", "bonds_angstrom": {"H251": 1.894, "O179": 2.083, "O44": 2.103, "O50": 2.144, "O103": 2.159, "O221": 2.212, "O226": 2.325}, "iao_charge": 1.52, "Zr 3d shift, eV": {"HSE06": -0.53, "r²SCAN": -0.47, "PBEsol": -0.47}, "parts_of_PBEsol's_shift_eV": {"initial_state": -0.41, "final_state": -0.06}, "change_eV": {"HSE06": -0.69, "r²SCAN": -0.62, "PBEsol": -0.59}, "parts_of_PBEsol's_change_eV": {"initial_state": -0.49, "final_state": -0.1}, "size_check_eV": -0.02}], "near_atoms_angstrom": {"H251": [0.0, 0.0, 0.0], "Al156": [-1.53, -0.6, 0.47], "Zr15": [-0.36, 1.35, -1.28], "O208": [-0.49, -1.13, 1.9], "O44": [-1.88, -0.1, -1.33], "O221": [0.73, 2.17, 0.47], "O103": [0.68, -0.29, -2.23], "O245": [-1.85, 0.95, 1.44], "O117": [1.17, -2.28, -0.34], "O110": [-1.22, -2.39, -0.14], "Al148": [0.16, -2.65, 1.11], "Zr27": [-0.27, -2.11, -2.04], "O82": [3.01, 0.17, -0.73], "Al159": [-1.1, 0.18, 3.06], "Al123": [0.15, 2.74, 2.05], "O74": [-3.28, -1.09, 0.45], "O226": [1.55, 2.15, -2.34], "O116": [1.79, 2.01, 2.92]}, "PBEsol's initial-state changes of the near atoms' lines, with no hole, eV": {"Al156 2p": -0.46, "Zr15 3d": -0.49, "O208 1s": -0.5, "O44 1s": -0.51, "O221 1s": -0.38, "O103 1s": -0.11, "O245 1s": -0.24, "O117 1s": -0.12, "O110 1s": -0.18, "Al148 2p": -0.19, "Zr27 3d": -0.19, "O82 1s": -0.06, "Al159 2p": -0.24, "Al123 2p": -0.24, "O74 1s": -0.37, "O226 1s": -0.15}}], "agreement_of_the_functionals_on_the_changes": {"margin": 0.1, "all methods": {"on_each_atom's_sign": {"agree": 6, "disagree": 0}, "on_each_pair's_order": {"agree": 13, "disagree": 0, "too_close_to_tell": 2}}, "r²SCAN against HSE06": {"on_each_atom's_sign": {"agree": 6, "disagree": 0}, "on_each_pair's_order": {"agree": 13, "disagree": 0, "too_close_to_tell": 2}, "mean_difference": 0.00833, "mean_absolute_difference_as_percent_of_the_mean_size": 3.8, "mean_absolute_difference_in_changes_between_atoms_as_percent_of_their_mean_size": 3.7}, "PBEsol against HSE06": {"on_each_atom's_sign": {"agree": 6, "disagree": 0}, "on_each_pair's_order": {"agree": 13, "disagree": 0, "too_close_to_tell": 2}, "mean_difference": -0.0167, "mean_absolute_difference_as_percent_of_the_mean_size": 9.7, "mean_absolute_difference_in_changes_between_atoms_as_percent_of_their_mean_size": 9.8}}, "median minutes for one hole on 32 CPUs, with each functional starting from the last one's orbitals": {"PBEsol": 2.6, "r²SCAN": 3.5, "HSE06": 25.0}, "run_times": ["single points of the ground state in VASP, in PBEsol, then r²SCAN, then HSE06, 3 runs (250 to 251 atoms): 2,434 to 4,355 s each on 32 vCPUs (AMD EPYC, Intel Xeon).", "single points with a core hole in VASP, in PBEsol, then r²SCAN, then HSE06, 21 runs (250 to 251 atoms): 1,366 to 2,804 s each on 32 vCPUs (AMD EPYC, Intel Xeon)."]}